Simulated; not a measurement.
{"formula": "Ca2LaTi2O7", "space_group": "I4/mmm", "property": "electric field gradients and quadrupole couplings", "method": {"name": "r²SCAN+U (U = 1.4 eV on Ti)", "program": "dft", "known_error": "In our tests on 74 crystals, none a known magnet or with a U, 83 quadrupole couplings lay typically 10% from the measured ones, but small ones can be far off, and in four salts with nearly degenerate d orbitals Fe's Mössbauer splittings were mostly 1.6 to 3 times too large."}, "notes": ["The gradients are for atoms at rest. Vzz is the tensor's principal value of largest size. A coupling is the size of eQVzz/h, for the isotope's tabulated quadrupole moment Q (Stone, IAEA, INDC(NDS)-0833, 2021). A site's number counts its element's sites in the structure's order.", "The remaining notes are on the crystal's structure and ground state.", "r²SCAN+U can choose the wrong magnetic order, or give one to a crystal that really has none."], "caution": "Some of these results are doubtful; see the notes after them.", "structure": {"cell": {"a": 3.911, "c": 19.509}, "sites": [["Ca", "4e", 0, 0, 0.1844], ["La", "2a", 0, 0, 0], ["Ti", "4e", 0, 0, 0.396], ["O", "2b", 0, 0, 0.5], ["O", "4e", 0, 0, 0.2985], ["O", "8g", 0, 0.5, 0.0968]], "relaxed_in": "r²SCAN+U (U = 1.4 eV on Ti)", "starting_structure": "a calculated one, made by putting other elements into a structure from the Materials Project or the Crystallography Open Database and relaxing it with the learned potential PET-OMat"}, "values": {"sites": {"Ca": {"Vzz_1e21_V_per_m2": -4.2, "asymmetry": 0.0, "isotope": "43Ca", "quadrupole_coupling_size_MHz": 4.14, "highest_NQR_line_MHz": 0.887}, "La": {"Vzz_1e21_V_per_m2": 1.44, "asymmetry": 0.64, "Vzz_axis": "along c", "isotope": "139La", "quadrupole_coupling_size_MHz": 7.18, "highest_NQR_line_MHz": 1.47}, "Ti": {"Vzz_1e21_V_per_m2": 3.04, "asymmetry": 0.31, "isotope": "49Ti", "quadrupole_coupling_size_MHz": 18.1, "highest_NQR_line_MHz": 3.85}, "O1": {"Vzz_1e21_V_per_m2": -0.35, "asymmetry": 0.26, "isotope": "17O", "quadrupole_coupling_size_MHz": 0.215, "highest_NQR_line_MHz": 0.064}, "O2": {"Vzz_1e21_V_per_m2": -2.37, "asymmetry": 0.08, "isotope": "17O", "quadrupole_coupling_size_MHz": 1.47, "highest_NQR_line_MHz": 0.439}, "O3": {"Vzz_1e21_V_per_m2": 0.91, "asymmetry": 0.42, "isotope": "17O", "quadrupole_coupling_size_MHz": 0.56, "highest_NQR_line_MHz": 0.163}}}, "ground_state": {"method": "r²SCAN+U", "program": "dft", "energy_above_hull_meV_per_atom": 52, "magnetic_order": "antiferromagnetic"}, "notes_on_the_results": {"notes": ["At Ca, Ti, O1, O2 and O3, a coarser mesh of k-points may change the gradient by up to a quarter, or by 0.04 × 10²¹ V/m² where it is small.", "The gradients are those of the magnetic state, whose order, uneven filling of the orbitals or slight distortion can give a site a gradient or an asymmetry that the structure's symmetry forbids. Where it makes a site's atoms differ, the largest is given. Vzz runs from −0.14 to +0.91 at O3. An NQR line leaves out the hyperfine field of that order, which would split it.", "The remaining notes are on the crystal's structure and ground state.", "In its magnetic order, a distortion strains the crystal by up to 0.3%, which is averaged out in the structure that is given.", "The electrons with a U may settle in several states, and this is the lowest that a search found in this cell.", "The ground state's Fermi level lies about 0.9 eV above a gap of about 2.7 eV, with 2 electrons between them for every 24 atoms.", "The crystal comes out as a metal with its U, which suits insulators: a U favours moments, and an order of charges or orbitals that would open a gap can be missed."]}, "run_times": {"this_property": ["r²SCAN+U single point with electric field gradients, 2 runs (24 atoms, spin-polarised): 52 s (360 k-points) and 64 s (756 k-points) on 16 vCPUs (AMD EPYC)."]}}